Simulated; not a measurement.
{"formula": "RbLa2C6O6N6Cl", "space_group": "P6_3/m", "property": "spin–orbit splittings at the band edges", "method": {"name": "r²SCAN with spin–orbit coupling", "program": "dft", "known_error": "In our tests on 11 semiconductors with no atom heavier than tellurium, r²SCAN's split-off energies were typically 5% under the measured ones (in Carrier and Wei, arXiv:cond-mat/0403409), while its gaps are usually too narrow, and its spin splittings have had only one test against measurement (Sakano et al., arXiv:1205.3005)."}, "notes": ["The bands, and so the gap, were made self-consistent with spin–orbit coupling, with no atom moved.", "The crystal has an inversion, which with time reversal keeps every level twofold, so no band's spins are split.", "The remaining notes are on the crystal's structure and ground state.", "The gap in r²SCAN is typically 20 to 30% too narrow, by our tests."], "values": {"r²SCAN_gap_without_the_coupling_eV": 4.84, "r²SCAN_gap_with_the_coupling_eV": 4.82, "valence_top_at": "Γ", "conduction_bottom_at": "Γ", "valence_spin_splitting_meV": 0, "valence_spin_splitting_coefficient_α_eV_Å": 0, "conduction_spin_splitting_meV": 0, "conduction_spin_splitting_coefficient_α_eV_Å": 0}, "structure": {"cell": {"a": 6.788, "c": 14.672}, "sites": [["Rb", "2c", "1/3", "2/3", 0.25], ["La", "4f", "1/3", "2/3", 0.5517], ["C", "12i", 0.0456, 0.2131, 0.0958], ["O", "12i", 0.0807, 0.4158, 0.0834], ["N", "12i", 0.0465, 0.2214, 0.5991], ["Cl", "2d", "2/3", "1/3", 0.25]], "relaxed_in": "r²SCAN", "starting_structure": "a calculated one from the Materials Project"}, "ground_state": {"method": "r²SCAN", "program": "dft", "energy_above_hull_meV_per_atom": 11, "magnetic_order": "none"}, "notes_on_the_results": {"notes": ["Without the coupling, neither edge is a threefold level that lies clear of the other bands, so no split-off energy is given."]}, "run_times": {"this_property": ["r²SCAN+SOC single point with band energies (44 atoms, 32 k-points, with a search for the band edges over many further k-points): 37 s on 16 vCPUs (AMD EPYC)."]}}